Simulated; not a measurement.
{"material": "amorphous Al₀.₆Ta₀.₄O₁.₉ on monolayer MoS₂", "family": "amorphous insulators on monolayer channels", "design": {"channel": "MoS2", "host": "Al", "guest": "Ta", "share": 0.4, "nitrogen": 0}, "what": "one periodic stack of amorphous Al₀.₆Ta₀.₄O₁.₉ and monolayer MoS₂, with two interfaces", "formula": "Al24Mo12Ta16H8O80S24", "method": "A stack is periodic, with one perfect trigonal prismatic sheet of 12 formula units between the two faces of a film of the insulator. The film was melted and quenched alone by the learned potential PET-MAD, with every mass set to 25 u, and four hydrogens on each face, which extra anions balance (two H₂O in an oxide). Restraints kept it within 21 Å, the anions apart, and each hydrogen on an anion near its face. That potential, with D3's dispersion, laid the sheet on the film and set the stack's height. Then r²SCAN+rVV10 relaxed its atoms for up to about eight steps at Γ, and r²SCAN at one other k-point lined up the sheet and the film's middle by the potentials at their atoms. The insulator's edges are medians over 6 cells of the glass alone, which PET-MAD quenched and r²SCAN relaxed. They are from PBE0 with 1/ε∞ of exact exchange, in one snapshot of PET-MAD's zero-point and 300 K vibrations. The sheet is cut from the 2H crystal, as r²SCAN+rVV10 relaxes that. Its edges are the free sheet's in HSE06, each moved as spin–orbit coupling moves r²SCAN's. The code is our DFT code, but for the crystal, the spin–orbit shifts and the glass's ε∞, which are VASP's.", "check_against_measurements": {"summary": "This method failed its check, against 20 barriers for holes by photoemission on MoS₂ and WS₂ of one or more layers. A change of insulator was 1.31 eV off (root mean square), where 0.5 was allowed and predicting no change gives 1.28. The values were 1.0 eV off, and the worst, one each of TiO₂ and ZnO, 2.5 eV. Three changes of channel on silica were 0.95 eV off, against 0.57. Six conduction edges by internal photoemission were from 0.4 eV too low to 1.4 eV too high. These figures are from before hydrogen was tethered to the anions in the melt. The channel's gap, which the barrier for electrons subtracts, is unchecked, as are the density, the permittivity and the bonds.", "properties": {}}, "caveats": ["The barriers rest on the dipoles of the film's faces, which the potential and the assumed amount of hydrogen set, and the standard errors leave that out. The potential feels no long-range field, and nothing keeps a film unpolarised. So a stack's barriers are for the film's middle, between faces whose own can differ by 2 eV. An insulator that is grown on a sheet may meet it quite differently, and its screening of the sheet's gap isn't included.", "A stack has a gap if r²SCAN gives it over 0.3 eV at its one k-point. The others are averaged in, and the mean is unsound if they are the majority.", "By our own rule, a cell is partly crystallised if its cations' strongest Bragg peak is over half a perfect crystal's. Glassy ones have 0.15 to 0.4 of it, and some lie between.", "The hybrid's gaps of these glasses can miss those of real films by about 2 eV either way. Silica's is 9.9 eV against a measured 8.9 (Afanas'ev and Stesmans, 2000).", "The quick quench leaves defects in some films, such as molecules of water, or silicon with under four anions."], "against_photoemission": "This very pair wasn't compared. In the check's Al₂O₃ on monolayer MoS₂, the insulator's conduction edge over the channel's valence edge is 0.31 eV above one group's measured value, and the barrier for holes is 0.61 eV below one group's measured value. In the check's Al₂O₃ on multilayer MoS₂, the barrier for holes is within 0.1 eV of the median of 2 series of measurements (whose values span 0.0 eV). In the check's Al₀.₇₁Hf₀.₂₉O₁.₆₅ on multilayer MoS₂, the barrier for holes is 0.25 eV below one group's measured value. This design may miss by another amount.", "this_stack": {"electron_barrier_ev": 0.889, "hole_barrier_ev": 3.51, "r2scan_gap_at_one_k_point_ev": 1.902}, "mean_of_all_stacks": {"electron_barrier_ev": 1.763, "hole_barrier_ev": 2.636, "percent_with_a_gap": 100.0}, "partly_crystallised": false, "strongest_bragg_peak_of_the_cations": 0.349, "closest_pair_across_without_hydrogen": {"atoms": "S–O", "angstrom": 2.99}, "hydrogens_on_no_anion": 0, "quench_ps": 13.8, "structure_from_learned_potential": {"lattice_angstrom": [[11.0, 0.0, 0.0], [-5.5, 9.526, 0.0], [0.0, 0.0, 27.583]], "sites_fractional": [["Mo", 0.1416, 0.6427, 0.0543], ["S", 0.8077, 0.3087, 0.9978], ["S", 0.8074, 0.3092, 0.1107], ["Mo", 0.3076, 0.9762, 0.054], ["S", 0.9734, 0.6426, 0.999], ["S", 0.9734, 0.6417, 0.1099], ["Mo", 0.141, 0.1433, 0.0538], ["S", 0.808, 0.81, 0.998], ["S", 0.8072, 0.8102, 0.1105], ["Mo", 0.307, 0.476, 0.054], ["S", 0.974, 0.143, 0.9977], ["S", 0.9746, 0.143, 0.1104], ["Mo", 0.4741, 0.8097, 0.0543], ["S", 0.1404, 0.4759, 0.9979], ["S", 0.1408, 0.476, 0.1106], ["Mo", 0.4732, 0.3091, 0.0531], ["S", 0.1407, 0.9762, 0.9978], ["S", 0.1416, 0.9779, 0.1104], ["Mo", 0.6403, 0.6423, 0.0541], ["S", 0.3067, 0.31, 0.9973], ["S", 0.3078, 0.3098, 0.11], ["Mo", 0.8075, 0.9766, 0.0541], ["S", 0.4737, 0.6432, 0.9978], ["S", 0.4737, 0.6427, 0.1106], ["Mo", 0.6415, 0.1427, 0.0541], ["S", 0.3076, 0.8093, 0.9978], ["S", 0.3077, 0.8103, 0.1106], ["Mo", 0.8056, 0.474, 0.0541], ["S", 0.4749, 0.1423, 0.9975], ["S", 0.4747, 0.1441, 0.11], ["Mo", 0.9745, 0.8105, 0.0545], ["S", 0.6409, 0.4763, 0.9973], ["S", 0.6377, 0.4734, 0.1096], ["Mo", 0.9741, 0.3092, 0.0542], ["S", 0.6408, 0.9758, 0.9979], ["S", 0.641, 0.9765, 0.1105], ["O", 0.7469, 0.0025, 0.7023], ["O", 0.9165, 0.4423, 0.7973], ["O", 0.2775, 0.0899, 0.5177], ["Ta", 0.6043, 0.9149, 0.5806], ["O", 0.9945, 0.0919, 0.6654], ["Al", 0.9139, 0.6658, 0.654], ["O", 0.9683, 0.859, 0.7584], ["Al", 0.8963, 0.9108, 0.3248], ["Ta", 0.7243, 0.6409, 0.2522], ["O", 0.4618, 0.3898, 0.6573], ["O", 0.6087, 0.0903, 0.5592], ["Al", 0.3378, 0.2111, 0.3607], ["O", 0.3454, 0.1611, 0.4233], ["O", 0.6484, 0.0902, 0.7657], ["O", 0.5617, 0.672, 0.2556], ["Ta", 0.7067, 0.1537, 0.6887], ["Ta", 0.2677, 0.617, 0.6818], ["Al", 0.8906, 0.6042, 0.5489], ["Al", 0.712, 0.4529, 0.3518], ["Al", 0.4021, 0.3393, 0.5996], ["O", 0.5692, 0.9499, 0.6451], ["O", 0.4251, 0.2636, 0.7471], ["Ta", 0.9042, 0.9879, 0.7388], ["Ta", 0.3633, 0.9162, 0.3538], ["O", 0.1964, 0.7217, 0.5247], ["Ta", 0.5328, 0.7396, 0.3147], ["O", 0.0122, 0.0783, 0.309], ["O", 0.6132, 0.3697, 0.4758], ["Al", 0.2784, 0.0118, 0.4608], ["O", 0.2675, 0.8258, 0.6897], ["O", 0.8153, 0.715, 0.5616], ["O", 0.1141, 0.1669, 0.7424], ["O", 0.324, 0.6378, 0.4449], ["O", 0.5127, 0.3592, 0.3684], ["O", 0.9091, 0.6224, 0.7179], ["O", 0.12, 0.3451, 0.4522], ["O", 0.8799, 0.7978, 0.2767], ["O", 0.8539, 0.3215, 0.4535], ["O", 0.1377, 0.4789, 0.3678], ["O", 0.4839, 0.2421, 0.5739], ["O", 0.5215, 0.139, 0.6798], ["O", 0.4496, 0.7078, 0.7058], ["Al", 0.0697, 0.2601, 0.6959], ["O", 0.9178, 0.2749, 0.542], ["Al", 0.7977, 0.6815, 0.7535], ["O", 0.7464, 0.7904, 0.7182], ["O", 0.238, 0.9843, 0.755], ["O", 0.0099, 0.6546, 0.5994], ["O", 0.4447, 0.845, 0.3055], ["Al", 0.6655, 0.6337, 0.6016], ["O", 0.1024, 0.5795, 0.7166], ["O", 0.7117, 0.8561, 0.3354], ["O", 0.787, 0.57, 0.405], ["O", 0.5668, 0.028, 0.3755], ["O", 0.9331, 0.8507, 0.3783], ["O", 0.7923, 0.074, 0.4489], ["O", 0.0134, 0.0923, 0.5052], ["O", 0.7671, 0.4176, 0.5574], ["Al", 0.2565, 0.1376, 0.7311], ["O", 0.0777, 0.7942, 0.2103], ["Ta", 0.9351, 0.5837, 0.8396], ["Al", 0.8887, 0.8994, 0.5373], ["O", 0.8418, 0.0269, 0.7915], ["O", 0.2263, 0.2901, 0.3615], ["Ta", 0.0767, 0.5558, 0.3164], ["O", 0.9249, 0.2812, 0.7141], ["O", 0.0741, 0.6842, 0.8891], ["O", 0.1039, 0.8738, 0.4559], ["Al", 0.4838, 0.3399, 0.4322], ["O", 0.7078, 0.3172, 0.39], ["Al", 0.0795, 0.007, 0.6404], ["Al", 0.1554, 0.1258, 0.5435], ["O", 0.8204, 0.4609, 0.8912], ["Al", 0.7696, 0.2579, 0.5708], ["O", 0.7787, 0.9614, 0.5601], ["Ta", 0.919, 0.7626, 0.4362], ["Ta", 0.5707, 0.3722, 0.706], ["O", 0.0418, 0.9722, 0.5777], ["O", 0.2702, 0.6593, 0.6163], ["Ta", 0.7465, 0.1672, 0.3984], ["Ta", 0.3457, 0.7865, 0.4835], ["O", 0.8345, 0.8258, 0.4778], ["Al", 0.0572, 0.2394, 0.3309], ["O", 0.188, 0.7478, 0.3378], ["Ta", 0.951, 0.22, 0.483], ["O", 0.1021, 0.7197, 0.7967], ["O", 0.8934, 0.2059, 0.359], ["O", 0.6728, 0.494, 0.2945], ["O", 0.2095, 0.4251, 0.6803], ["O", 0.6357, 0.5268, 0.7427], ["O", 0.2547, 0.0878, 0.666], ["Al", 0.9242, 0.4426, 0.7343], ["Al", 0.6004, 0.3866, 0.5386], ["O", 0.4808, 0.8008, 0.5297], ["O", 0.1158, 0.5984, 0.2499], ["Al", 0.1969, 0.7492, 0.5887], ["O", 0.8996, 0.597, 0.485], ["Al", 0.3559, 0.9955, 0.6618], ["Ta", 0.1141, 0.7992, 0.7383], ["O", 0.5389, 0.4917, 0.5654], ["O", 0.7761, 0.6084, 0.1954], ["O", 0.8213, 0.6472, 0.815], ["O", 0.2322, 0.2647, 0.5821], ["O", 0.7885, 0.2329, 0.6307], ["O", 0.4024, 0.4349, 0.4447], ["O", 0.7363, 0.5663, 0.6429], ["Ta", 0.2761, 0.4667, 0.409], ["Al", 0.4151, 0.0693, 0.551], ["O", 0.8958, 0.503, 0.3291], ["Al", 0.621, 0.8201, 0.6841], ["O", 0.3207, 0.9372, 0.5974], ["O", 0.3181, 0.874, 0.4205], ["O", 0.0261, 0.8421, 0.6664], ["O", 0.6166, 0.7564, 0.6212], ["O", 0.7382, 0.344, 0.7133], ["O", 0.4265, 0.5997, 0.3584], ["O", 0.076, 0.3718, 0.2879], ["O", 0.4136, 0.9884, 0.4941], ["Al", 0.7902, 0.442, 0.4469], ["O", 0.3304, 0.0586, 0.3345], ["H", 0.0631, 0.3579, 0.2535], ["H", 0.0576, 0.8403, 0.2364], ["H", 0.9846, 0.7324, 0.197], ["H", 0.1105, 0.677, 0.2338], ["H", 0.049, 0.651, 0.9219], ["H", 0.7174, 0.0675, 0.7817], ["H", 0.6188, 0.137, 0.7882], ["H", 0.732, 0.3766, 0.8872]]}, "structure_after_r2scan": {"lattice_angstrom": [[11.0, 0.0, 0.0], [-5.5, 9.526, 0.0], [0.0, 0.0, 27.583]], "sites_fractional": [["Mo", 0.0937, 0.6128, 0.0509], ["S", 0.7589, 0.2789, 0.9944], ["S", 0.7591, 0.279, 0.1078], ["Mo", 0.259, 0.9456, 0.051], ["S", 0.9252, 0.6125, 0.9951], ["S", 0.9266, 0.6119, 0.1069], ["Mo", 0.0925, 0.1127, 0.0506], ["S", 0.7594, 0.7793, 0.9943], ["S", 0.759, 0.78, 0.1075], ["Mo", 0.2594, 0.4459, 0.0508], ["S", 0.9256, 0.1129, 0.9942], ["S", 0.926, 0.1127, 0.1074], ["Mo", 0.4261, 0.7793, 0.051], ["S", 0.0926, 0.4458, 0.9942], ["S", 0.0929, 0.446, 0.1076], ["Mo", 0.4255, 0.2789, 0.0506], ["S", 0.0924, 0.9456, 0.9942], ["S", 0.0928, 0.9471, 0.1075], ["Mo", 0.5928, 0.6125, 0.051], ["S", 0.259, 0.2793, 0.994], ["S", 0.2592, 0.2791, 0.1073], ["Mo", 0.7592, 0.9461, 0.0508], ["S", 0.4263, 0.6128, 0.9944], ["S", 0.4261, 0.6123, 0.1076], ["Mo", 0.5926, 0.1125, 0.051], ["S", 0.2601, 0.7798, 0.9943], ["S", 0.2596, 0.7793, 0.1077], ["Mo", 0.7584, 0.4449, 0.0511], ["S", 0.4257, 0.1119, 0.9943], ["S", 0.4256, 0.1127, 0.1075], ["Mo", 0.926, 0.78, 0.0512], ["S", 0.5927, 0.4458, 0.9941], ["S", 0.5912, 0.4446, 0.1073], ["Mo", 0.9258, 0.2795, 0.0509], ["S", 0.5924, 0.946, 0.9943], ["S", 0.5927, 0.9459, 0.1076], ["O", 0.7585, 0.0107, 0.7063], ["O", 0.912, 0.438, 0.7958], ["O", 0.292, 0.0955, 0.5193], ["Ta", 0.6223, 0.9265, 0.5814], ["O", 0.0059, 0.0998, 0.6663], ["Al", 0.9285, 0.6758, 0.6541], ["O", 0.9806, 0.864, 0.7586], ["Al", 0.9103, 0.9145, 0.3241], ["Ta", 0.7282, 0.6446, 0.2523], ["O", 0.4755, 0.3938, 0.6579], ["O", 0.6264, 0.1022, 0.5601], ["Al", 0.3496, 0.2178, 0.3624], ["O", 0.358, 0.1683, 0.4251], ["O", 0.7077, 0.1469, 0.7712], ["O", 0.5685, 0.6786, 0.2587], ["Ta", 0.7209, 0.162, 0.6908], ["Ta", 0.283, 0.6278, 0.6828], ["Al", 0.909, 0.6151, 0.549], ["Al", 0.7254, 0.4611, 0.3528], ["Al", 0.4186, 0.351, 0.5996], ["O", 0.5875, 0.96, 0.6465], ["O", 0.4367, 0.2701, 0.749], ["Ta", 0.9205, 0.9961, 0.739], ["Ta", 0.3751, 0.925, 0.3556], ["O", 0.2102, 0.7329, 0.5263], ["Ta", 0.5466, 0.7501, 0.3173], ["O", 0.0268, 0.0849, 0.3115], ["O", 0.6278, 0.3771, 0.4769], ["Al", 0.2927, 0.0173, 0.4621], ["O", 0.2796, 0.8314, 0.6899], ["O", 0.8337, 0.7269, 0.5603], ["O", 0.1285, 0.1742, 0.7423], ["O", 0.3355, 0.6454, 0.4471], ["O", 0.5257, 0.364, 0.37], ["O", 0.9223, 0.6294, 0.7178], ["O", 0.1348, 0.3558, 0.4543], ["O", 0.889, 0.8046, 0.2742], ["O", 0.8641, 0.3267, 0.4564], ["O", 0.1509, 0.4851, 0.3695], ["O", 0.4998, 0.2523, 0.5745], ["O", 0.5338, 0.1429, 0.6831], ["O", 0.4649, 0.7188, 0.7065], ["Al", 0.0853, 0.2702, 0.6962], ["O", 0.9376, 0.2857, 0.5447], ["Al", 0.8093, 0.689, 0.7532], ["O", 0.7606, 0.7987, 0.7179], ["O", 0.2511, 0.9879, 0.7555], ["O", 0.0261, 0.6655, 0.6003], ["O", 0.4609, 0.8583, 0.3082], ["Al", 0.6843, 0.6471, 0.6006], ["O", 0.1178, 0.5901, 0.7186], ["O", 0.7275, 0.8635, 0.3368], ["O", 0.797, 0.577, 0.4062], ["O", 0.5776, 0.0356, 0.3796], ["O", 0.9497, 0.8537, 0.3772], ["O", 0.8083, 0.0832, 0.4511], ["O", 0.0287, 0.0994, 0.5054], ["O", 0.7851, 0.4278, 0.5583], ["Al", 0.2696, 0.1424, 0.7328], ["O", 0.0696, 0.7752, 0.2069], ["Ta", 0.9281, 0.5754, 0.84], ["Al", 0.9063, 0.9118, 0.5359], ["O", 0.8665, 0.0385, 0.7928], ["O", 0.2397, 0.2982, 0.3638], ["Ta", 0.0902, 0.5626, 0.3179], ["O", 0.9431, 0.2948, 0.7133], ["O", 0.0688, 0.6531, 0.8897], ["O", 0.1157, 0.8831, 0.4582], ["Al", 0.4976, 0.3466, 0.4336], ["O", 0.7261, 0.3275, 0.3911], ["Al", 0.0927, 0.0153, 0.6413], ["Al", 0.1714, 0.1354, 0.5441], ["O", 0.7897, 0.4548, 0.8855], ["Al", 0.7879, 0.2685, 0.5725], ["O", 0.7948, 0.9721, 0.5592], ["Ta", 0.9327, 0.7705, 0.4364], ["Ta", 0.581, 0.3764, 0.7074], ["O", 0.0566, 0.9833, 0.5787], ["O", 0.2847, 0.6667, 0.6171], ["Ta", 0.7604, 0.1742, 0.4006], ["Ta", 0.3606, 0.7957, 0.4856], ["O", 0.846, 0.8349, 0.4766], ["Al", 0.0706, 0.2464, 0.333], ["O", 0.2025, 0.7542, 0.3408], ["Ta", 0.9668, 0.2304, 0.485], ["O", 0.1029, 0.7196, 0.7984], ["O", 0.9066, 0.2131, 0.3608], ["O", 0.6853, 0.5026, 0.2962], ["O", 0.2251, 0.4355, 0.6809], ["O", 0.6479, 0.5345, 0.7421], ["O", 0.2676, 0.0953, 0.6673], ["Al", 0.938, 0.454, 0.7329], ["Al", 0.6182, 0.3968, 0.5397], ["O", 0.4937, 0.8094, 0.5328], ["O", 0.1323, 0.608, 0.2521], ["Al", 0.2133, 0.7595, 0.5904], ["O", 0.916, 0.6055, 0.4851], ["Al", 0.3675, 0.0027, 0.6637], ["Ta", 0.1248, 0.8017, 0.7402], ["O", 0.5561, 0.5026, 0.5658], ["O", 0.7622, 0.6011, 0.1949], ["O", 0.8294, 0.6555, 0.815], ["O", 0.2493, 0.2768, 0.5816], ["O", 0.8025, 0.2387, 0.6323], ["O", 0.4166, 0.4424, 0.446], ["O", 0.7528, 0.5787, 0.6418], ["Ta", 0.2922, 0.4774, 0.4105], ["Al", 0.4313, 0.0788, 0.5523], ["O", 0.9108, 0.5137, 0.3306], ["Al", 0.6362, 0.8312, 0.6844], ["O", 0.3377, 0.9471, 0.599], ["O", 0.3296, 0.8835, 0.4226], ["O", 0.0385, 0.8512, 0.6671], ["O", 0.6359, 0.769, 0.6215], ["O", 0.7531, 0.356, 0.7109], ["O", 0.4406, 0.6104, 0.3617], ["O", 0.0887, 0.3776, 0.2898], ["O", 0.431, 0.9975, 0.4956], ["Al", 0.8042, 0.4498, 0.4475], ["O", 0.3413, 0.0662, 0.3354], ["H", 0.0826, 0.3669, 0.2551], ["H", 0.0419, 0.8228, 0.2303], ["H", 0.9819, 0.7137, 0.1901], ["H", 0.1119, 0.6746, 0.2335], ["H", 0.0392, 0.6312, 0.9231], ["H", 0.7616, 0.1013, 0.7837], ["H", 0.7491, 0.2368, 0.7881], ["H", 0.6989, 0.4406, 0.8941]]}, "definitions": "The barrier for holes is the channel's valence edge less the insulator's, and that for electrons is the insulator's conduction edge less the channel's. By our own rule, the glass's valence edge passes over one filled level for every 20 anions, which in oxides usually puts it 0.2 to 0.7 eV under the highest, and with nitrogen can put it further. Its conduction edge passes over up to as many empty levels that are spread over fewer than ten atoms.", "run_times": ["r²SCAN and HSE06 on the channel in our DFT code, 2 runs (3 to 12 atoms): 8 to 30 s each on 16 vCPUs (AMD EPYC, Intel Xeon).", "melt, quench and vibrations of the glass with PET-MAD, 6 runs (110 atoms): 2,132 to 2,252 s each on 4 vCPUs (AMD EPYC).", "r²SCAN relaxation of the glass in our DFT code, 6 runs (110 atoms): 205 to 323 s each on 16 vCPUs (AMD EPYC, Intel Xeon).", "levels of the glass in our DFT code, once with HSE06 and twice with dielectric-dependent PBE0, 6 runs (110 atoms): 183 to 778 s each on 16 vCPUs (AMD EPYC, Intel Xeon).", "melt and quench of the film with PET-MAD, 16 runs (128 atoms): 789 to 2,928 s each on 4 vCPUs (AMD EPYC, Intel Xeon).", "relaxation of the sheet on the film with PET-MAD and D3, 16 runs (164 atoms): 311 to 569 s each on 4 vCPUs (AMD EPYC).", "r²SCAN+rVV10 relaxation of the stack in our DFT code, 16 runs (164 atoms): 71 to 203 s each on 16 vCPUs (AMD EPYC, Intel Xeon)."]}